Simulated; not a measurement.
{"property": "binding of a point defect to a dislocation", "host": "Si", "host_structure": "diamond-cubic", "dislocation": "30° Shockley partial", "burgers_vector": "1/6⟨112⟩, 2.22 Å long", "line": "⟨110⟩", "glide_plane": "{111}", "form": "glide set, with its core atoms paired along the line", "defect": "Fe in place of Si", "series": ["Substitutes for Si, and its vacancy, at the 30° Shockley partial in Si, by defect", "Fe in place of Si at the dislocations of Si, by dislocation", "Substitutional Fe at the 30° Shockley partial in diamond-cubic elements, by host"], "definition": "The defect's energy in the perfect crystal less that at its best place found at the core, each over the same cell without it, so that a positive value means attraction. The defect is defined by the atoms added and removed, and may take any shape. The main value has the Fermi level at the middle of each method's own gap, and on each side the charge that HSE06 makes stable there, among those found. The cores' own bands keep their filling.", "cell": "A periodic cell of 576 atoms, 15.4 Å long along the line, has two straight dislocations of opposite sign, joined by a ribbon of intrinsic stacking fault. Each lies 18 Å from the nearest other, and the cell was strained to cancel its mean stress, except along the line. One dislocation takes the defect.", "method": "Plane-wave PAW DFT in our DFT code, at 0 K, with no vibrations or spin–orbit coupling. Every run has a cutoff of 330 eV (the middle of its fade, and below the program's default for many elements) and Gaussian smearing of 0.01 eV. r²SCAN relaxed the structures, at its own lattice. The values in HSE06 and a dielectric-dependent r²SCAN hybrid (8.5% exact exchange, which is 1/ε∞ in r²SCAN) are single points on those. Each supercell's energy follows our DFT code's search for lower electronic states, magnetic ones included. The reference is a perfect supercell of 576 atoms with the same length along the line. Forces are under 0.02 eV/Å, at the k-point (¼, ¼, ¼). Charged cells have Kumagai and Oba's correction, with r²SCAN's static permittivity (a mean of 11.7), and the two cells are aligned by the potential at the atoms farthest from the cores. A charge counts only where our own test finds its carriers bound to the defect, and not spread through the cell or along a core. A carrier that only a hybrid's own relaxation would trap is missed.", "search": "At the core the learned potential PET-OMat made 79 relaxations, from unlike sites and from random leaps. At each charge of the main search another learned potential relaxed 59 starts. DFT relaxed 19 structures: the lowest of those and some sites picked for their strain or bonding, and at other charges its own lowest and some with a bond opened. The perfect crystal was searched likewise, with 10 in DFT. At the charge 0 at the core, HSE06 was also run on a structure of higher spin (4 Si at 2.39–2.40 Å, 1.9 Å from the core's middle), which in r²SCAN has 4 μB and lies 0.15 eV above the best. It isn't used. At the charge −1 at the core, HSE06 was also run on a structure of lower spin (5 Si at 2.25–2.81 Å, 0.7 Å from the core's middle), which in r²SCAN has 1 μB and lies 0.21 eV above the best. It isn't used.", "known_errors": "This kind of calculation missed its small check against measurements. In Si, r²SCAN binds neutral O 44% and neutral B 90% more strongly than measured, and neutral Au 53% more weakly, though measurements average over sites. A weaker check of sites, mostly against images of nitride alloys, passed with 9 of 10: in eight cases in GaN, AlN and diamond (four from one experiment) r²SCAN puts the solute on the observed side of the core, as its size alone would, and in GaN it picks the dislocation that gathers more Al, but not the one that gathers more Mg. Binding energies in other hosts, and the charge levels, are unchecked. In 15 repeats, a cell with 1.8 times the atoms changed r²SCAN's binding by 0.025 eV (3%) on average, and by up to 0.08 eV (20%) for a charged dopant in GaAs. In 5, a longer line changed it by 0.016 eV (1%) on average. In 29 random cases, two searches from different seeds, one twice as wide and neither with exchanges of atoms, gave main values within 0.05 eV in 25. For a vacancy and an interstitial in SiC they differed by 0.6 and 0.7 eV (19 and 66%). In 6 cases the energy at some charge differed by over 0.1 eV, so the other charges and the levels are less sure. On 67 bindings in 14 semiconductors, r²SCAN in VASP differed by 0.024 eV (2%) on average, and at most by 0.18 eV (43%), for Cu in InP. That leaves out five in which VASP ended in another spin state, and those in which it gave no value. In 58 tests of r²SCAN, PBEsol and RPBE on small cells, these settings gave forces within 0.5% of those at 600 eV with the default cores.", "charge": {"at_the_core": -1, "in_the_perfect_crystal": -1}, "binding_energy_eV": {"r²SCAN": 0.83, "dielectric-dependent r²SCAN hybrid": 0.79}, "by_charge": {"+2": {"r²SCAN at the core": "leaves holes in a band", "r²SCAN in the perfect crystal": "4 Si at 2.38 Å, 2.0 μB, and metastable, as freeing carriers to a band gains 0.13 eV"}, "+1": {"r²SCAN at the core": "leaves holes in a band"}, "−1": {"r²SCAN in the perfect crystal": "4 Si at 2.37 Å, 5.0 μB", "binding_eV": {"r²SCAN": 0.83}}, "−2": {"r²SCAN at the core": "leaves electrons in a band", "r²SCAN in the perfect crystal": "leaves electrons in a band"}}, "charge_levels": {"about": "Transitions between the charges that count, in eV above the perfect crystal's valence edge, so with no shallow, hydrogen-like ones. HSE06 has only the charges that r²SCAN makes stable, or nearly so, in or near its gap, at the core or in the crystal. The core's are given only within the window in which the clean core stays neutral, as judged by the clean array's bands and by opening a bond to trap two carriers.", "HSE06": {"crystal's_gap": 1.15, "in_the_perfect_crystal": {"+1/0": 0.11, "0/−1": 0.4}, "window": [0.16, 1.11], "at_the_core": {"0/−1": 0.48}, "binding_eV_with_the_Fermi_level_at_the_window's_ends": [0.93]}}, "by_place": {"about": "r²SCAN's binding at each unlike place that it relaxed, with the charge 0 there and in the perfect crystal.", "columns": ["x from the core's middle (Å)", "y", "the clean site's volume (% over the crystal's)", "nearest atoms", "binding (eV)"], "rows": [[1.9, -0.3, 8.2], [-0.4, 0.8, 1.1, "5 Si at 2.28–2.62 Å, with 2 μB, for 4 in the crystal"], [0.5, 0.7, 1.9, "5 Si at 2.26–2.57 Å, with 2 μB, for 4 in the crystal"], [-1.9, -0.2, 8.3, "4 Si at 2.39–2.40 Å"], [-0.9, 3.6, -5.0, "4 Si at 2.27–2.34 Å, with 2 μB, for 4 in the crystal"], [-9.5, -8.8, 0.1, "4 Si at 2.37–2.38 Å", 0.03, "between the dislocations"]]}, "structures_in_r²SCAN": {"about": "Of the main states. Atoms are given in Å from the guest, with z along the line, and at the core y normal to {111}. The crystal's nearest neighbours are 2.36 Å apart. A Löwdin charge depends on its basis, and suits only a comparison of the two places.", "clean_core": {"period_ang": 7.7, "in_7.70_ang_of_line": {"rings_of_3_4_5_or_7_atoms": {"5": 3}, "atoms_without_their_four_usual_neighbours": {}}, "shortest_and_longest_bonds_ang": {"Si–Si": [2.31, 2.46]}, "least_and_greatest_bond_angle_deg": [90, 126]}, "at_the_core": {"ang_from_the_core's_middle": 2.0, "side": "level with its middle", "clean_site's_Voronoi_volume_percent_over_the_crystal's": 8.2, "clean_site's_neighbours": {"Si": 4}, "electron's_potential_energy_at_the_clean_site_over_the_far_atoms'_eV": -0.14, "nearest_atoms": "4 Si at 2.34–2.37 Å", "ang_off_its_site": 0.12, "host_atoms_that_moved_over_0.3_bonds": 0, "Lowdin_charge_e": 0.75, "moment_added_to_the_cell_muB": 3.0, "guest's_Hirshfeld_moment_muB": 2.65, "charge_correction_eV": 0.06, "atoms": ["Fe 0.00 0.00 0.00", "Si -0.28 -2.20 -0.72", "Si 1.19 0.99 1.76", "Si -1.82 1.03 1.10", "Si 1.17 0.77 -1.91", "Si 0.88 -2.94 1.28", "Si 0.17 0.13 3.70", "Si 3.36 0.11 1.65", "Si -1.87 3.28 0.36", "Si 1.35 3.17 -1.84", "Si -0.19 -2.20 3.26", "Si -3.91 0.11 0.64", "Si 0.23 0.06 -3.99", "Si 3.38 0.07 -2.16", "Si -2.51 -3.00 -0.95", "Si 0.32 4.08 0.11", "Si 0.92 -3.10 -2.51", "Si 1.40 3.32 2.02", "Si 3.16 -2.25 1.44", "Si -1.90 1.12 3.51"]}, "in_the_perfect_crystal": {"nearest_atoms": "4 Si at 2.37 Å", "ang_off_its_site": 0.0, "host_atoms_that_moved_over_0.3_bonds": 0, "Lowdin_charge_e": 0.96, "moment_added_to_the_cell_muB": 5.0, "guest's_Hirshfeld_moment_muB": 3.45, "charge_correction_eV": 0.06, "atoms": ["Fe 0.00 0.00 0.00", "Si 1.12 -0.79 -1.93", "Si 1.12 -0.79 1.93", "Si -2.23 -0.79 0.00", "Si 0.00 2.37 0.00", "Si 0.01 -0.01 -3.84", "Si 0.01 -0.01 3.85", "Si -3.34 -0.01 -1.91", "Si -1.10 3.15 -1.91", "Si -3.34 -0.01 1.92", "Si -1.10 3.15 1.92", "Si -2.23 -3.14 0.00", "Si 3.33 -0.01 -1.93", "Si 1.12 -3.14 -1.93", "Si 3.33 -0.01 1.94", "Si 2.21 3.15 0.00", "Si 1.12 -3.14 1.94"]}}, "run_times": ["r²SCAN relaxation of the host alone in the dipole's cell, with a search for lower electronic states, in our DFT code (576 atoms): 293 s on 32 vCPUs (AMD EPYC).", "a search of a defect's sites and shapes, with the learned potential PET-OMat, 2 runs (576 atoms): 228 to 309 s each on 16 vCPUs (AMD EPYC).", "r²SCAN relaxation of the defect in the dipole's cell, with a search for lower electronic states, in our DFT code, 6 runs (576 atoms): 3,772 to 9,638 s each on 32 vCPUs (Intel Xeon).", "relaxations with a learned potential, and not DFT, 10 runs (576 atoms): 5 to 15 s each on one shared H100.", "r²SCAN relaxation of the defect in the dipole's cell, with a search for lower electronic states, in our DFT code, 13 runs (576 atoms): 63 to 97 s each on one H100.", "HSE06 single point of the defect in the dipole's cell, with a search for lower electronic states, in our DFT code, 4 runs (576 atoms): 160 to 242 s each on one H100.", "HSE06 single point of the host alone in the dipole's cell, with a search for lower electronic states, in our DFT code (576 atoms): 46 s on one H100.", "r²SCAN relaxation of carriers that the clean core traps, in the dipole's cell, with a search for lower electronic states, in our DFT code, 2 runs (576 atoms): 335 to 360 s each on 32 vCPUs (AMD EPYC).", "dielectric-dependent r²SCAN hybrid single point of the defect in the dipole's cell, with a search for lower electronic states, in our DFT code, 2 runs (576 atoms): 211 to 234 s each on one H100.", "dielectric-dependent r²SCAN hybrid single point of the host alone in the dipole's cell, with a search for lower electronic states, in our DFT code (576 atoms): 57 s on one H200.", "r²SCAN relaxation of the host alone in the perfect supercell, with a search for lower electronic states, in our DFT code (576 atoms): 321 s on 32 vCPUs (AMD EPYC).", "r²SCAN relaxation of the defect in the perfect supercell, with a search for lower electronic states, in our DFT code, 10 runs (576 atoms): 1,152 to 2,491 s each on 32 vCPUs (AMD EPYC, Intel Xeon).", "HSE06 single point of the defect in the perfect supercell, with a search for lower electronic states, in our DFT code, 4 runs (576 atoms): 175 to 263 s each on one H200.", "HSE06 single point of the host alone in the perfect supercell, with a search for lower electronic states, in our DFT code (576 atoms): 47 s on one H100.", "dielectric-dependent r²SCAN hybrid single point of the defect in the perfect supercell, with a search for lower electronic states, in our DFT code (576 atoms): 203 s on one H200.", "dielectric-dependent r²SCAN hybrid single point of the host alone in the perfect supercell, with a search for lower electronic states, in our DFT code (576 atoms): 56 s on one H200.", "r²SCAN relaxation of the host after the guest has left, in the dipole's cell, with a search for lower electronic states, in our DFT code (576 atoms): 30 s on one H100."]}